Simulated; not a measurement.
{"formula": "Ag2BeSnSe4", "space_group": "I-4", "property": "Seebeck coefficient against doping and temperature", "of": {"carriers": "holes"}, "method": {"name": "Boltzmann equation at a constant relaxation time, on r²SCAN's bands with spin–orbit coupling and without rVV10", "program": "The DFT code and BoltzTraP2 26.3.1", "known_error": "In our tests on 18 doped crystals with gaps under 1 eV in r²SCAN, it missed 76 measured coefficients by 24 μV/K in the median, and nine in ten by under 100."}, "notes": ["BoltzTraP2 interpolated the bands from 349 k-points that symmetry leaves distinct, and misses further points near the edges by about 2 meV.", "Each mass is that of one parabolic band with as many holes and the same conductivity or Seebeck coefficient. Those are of the holes alone, and count the undoped crystal's own among them.", "The values without an axis are for grains of all orientations side by side.", "While one sign of carrier conducts, the coefficient depends on how the relaxation time changes with energy, and not on its length. The second set of values has scattering in proportion to the density of states, which in doped crystals missed measurements by more, nearly always falling short, and sometimes had the wrong sign.", "Doping only moves the Fermi level in the static crystal's bands, which is crude at 10²¹ per cm³. Phonon drag and polarons are left out, and whether the crystal can be so doped or so heated isn't calculated.", "The remaining notes are on the crystal's structure and ground state.", "r²SCAN+rVV10 puts Cu's and Ag's filled d levels too high, so such a compound's gap is typically 0.6 to 1.1 eV too narrow, and can close."], "caution": "Some of these results are doubtful; see the notes after them.", "structure": {"cell": {"a": 5.965, "c": 10.844}, "sites": [["Ag", "2a", 0, 0, 0], ["Ag", "2c", 0, 0.5, 0.25], ["Be", "2b", 0, 0, 0.5], ["Sn", "2d", 0, 0.5, 0.75], ["Se", "8g", 0.2159, 0.227, 0.6127]], "relaxed_in": "r²SCAN+rVV10", "starting_structure": "a calculated one from the Alexandria database"}, "values": {"net_doping_per_cm3": [1e+18, 1e+19, 1e+20, 1e+21], "seebeck_coefficient_microvolt_per_K": {"300 K": [511, 320, 169, 89], "600 K": [676, 480, 294, 142], "900 K": [384, 546, 356, 176]}, "seebeck_coefficient_with_scattering_by_density_of_states_microvolt_per_K": {"300 K": [400, 210, 63, 2], "600 K": [527, 343, 160, 45], "900 K": [-500, 258, 238, 92]}, "seebeck_coefficient_by_axis_microvolt_per_K": {"a": {"300 K": [529, 336, 176, 91], "600 K": [685, 488, 300, 144], "900 K": [397, 551, 360, 178]}, "c": {"300 K": [484, 295, 156, 84], "600 K": [660, 464, 281, 135], "900 K": [357, 535, 347, 170]}}, "conductivity_over_relaxation_time_1e18_per_ohm_m_s": {"300 K": [0.039, 0.38, 3.3, 24], "600 K": [0.027, 0.27, 2.6, 20], "900 K": [0.029, 0.21, 2.0, 17]}, "conductivity_over_relaxation_time_by_axis_1e18_per_ohm_m_s": {"a": {"300 K": [0.035, 0.35, 3.3, 25], "600 K": [0.027, 0.27, 2.6, 21], "900 K": [0.03, 0.21, 2.1, 18]}, "c": {"300 K": [0.046, 0.44, 3.4, 22], "600 K": [0.027, 0.27, 2.5, 19], "900 K": [0.028, 0.19, 1.9, 16]}}, "undoped_seebeck_coefficient_microvolt_per_K": {"600 K": -509, "900 K": -350}, "undoped_seebeck_coefficient_with_scattering_by_density_of_states_microvolt_per_K": {"600 K": -694, "900 K": -443}, "undoped_seebeck_coefficient_by_axis_microvolt_per_K": {"a": {"600 K": -506, "900 K": -345}, "c": {"600 K": -515, "900 K": -359}}, "undoped_conductivity_over_relaxation_time_1e18_per_ohm_m_s": {"600 K": 0.0012, "900 K": 0.038}, "undoped_conductivity_over_relaxation_time_by_axis_1e18_per_ohm_m_s": {"a": {"600 K": 0.0012, "900 K": 0.038}, "c": {"600 K": 0.0012, "900 K": 0.038}}, "undoped_carriers_of_each_sign_per_cm3": {"600 K": 6100000000000000.0, "900 K": 2.4e+17}, "fermi_level_below_the_valence_band_top_eV": {"300 K": [-0.08, -0.02, 0.06, 0.18], "600 K": [-0.25, -0.13, -0.01, 0.15], "900 K": [-0.45, -0.28, -0.1, 0.11]}, "conductivity_mass_in_electron_masses": {"300 K": [0.72, 0.74, 0.84, 1.2], "600 K": [1.0, 1.0, 1.1, 1.4], "900 K": [1.4, 1.4, 1.4, 1.6]}, "seebeck_mass_in_electron_masses": {"300 K": [1.1, 1.2, 1.6, 3.1], "600 K": [2.1, 2.1, 2.2, 2.8], "900 K": [2.4, 2.4, 2.5, 2.6]}, "highest_power_factor_over_relaxation_time_1e10_W_per_m_K2_s": {"300 K": 19, "600 K": 41, "900 K": 53}, "doping_at_that_power_factor_per_cm3": {"300 K": 1e+21, "600 K": 9e+20, "900 K": 1e+21}, "seebeck_coefficient_at_that_power_factor_microvolt_per_K": {"300 K": 89, "600 K": 146, "900 K": 176}, "with_a_coefficient_of_at_least_100_microvolt_per_K": {"highest_power_factor_over_relaxation_time_1e10_W_per_m_K2_s": {"300 K": 18}, "doping_at_that_power_factor_per_cm3": {"300 K": 7e+20}, "seebeck_coefficient_at_that_power_factor_microvolt_per_K": {"300 K": 100}}, "gap_of_these_bands_eV": 0.85}, "ground_state": {"method": "r²SCAN+rVV10", "program": "dft", "energy_above_hull_meV_per_atom": 15, "magnetic_order": "none"}, "notes_on_the_results": {"notes": ["The undoped crystal's own electrons and holes change the coefficient by 10 μV/K or more up to 10¹⁸ per cm³ at 900 K, and the second set's often at heavier doping and lower temperature too. Those values hang on the gap, and on giving electrons and holes the same relaxation time. r²SCAN usually makes a gap too narrow. HSE06 gives these bands a gap of 1.39 eV.", "The bands have a gap of 0.85 eV, against a gap of 0.90 eV without spin–orbit coupling.", "Within 0.3 eV of their top, the valence bands have maxima at Γ (one valley), at Γ (one valley, 0.16 eV lower) and at a point near k = (0.56, 0.01, 0.01) (4 valleys, 0.17 eV lower). Here k is in the reciprocal axes of the conventional cell. Valleys with a barrier of under 15 meV between them count as one.", "The undoped values hang on the gap, and the coefficient above all on the assumption that electrons and holes have the same relaxation time. At 600 K they hold only for a perfect crystal, since a real one's defects can outnumber so few carriers. At 300 K the gap is too wide for the sums to give them.", "The highest power factor is sought among the dopings of 10¹⁷ to 10²¹ per cm³ that give the coefficient the carriers' own sign, and leave the Fermi level within 0.5 eV of the gap. At 300 and 900 K it is still rising at one of those limits. At 300 K its coefficient is under 100 μV/K in size, so the carriers' own conduction of heat would leave a poor thermoelectric."]}, "run_times": {"this_property": ["r²SCAN single point, 2 runs (8 atoms): 10 s (4×4×4 k-mesh) and 19 s (200 k-points) on 4 vCPUs (AMD EPYC).", "r²SCAN single point with band energies, 2 runs (8 atoms, 128 k-points): 15 s (bands at 3 k-points) and 32 s (bands at 97 k-points) on 4 vCPUs (AMD EPYC).", "r²SCAN+SOC single point with band energies, 4 runs (8 atoms, 5×5×5 k-mesh): from 20 s (bands at 21 k-points) to 61 s (bands at 180 k-points) on 16 vCPUs (AMD EPYC), summing to 2.6 min.", "BoltzTraP2, band interpolation and Boltzmann transport (8 atoms, 10 bands, 349 irreducible k-points): 11 s on 4 vCPUs (AMD EPYC).", "BoltzTraP2, band interpolation and search for valleys (8 atoms, 10 bands, 349 irreducible k-points): 9 s on 4 vCPUs (AMD EPYC).", "Together these used 48 vCPU-minutes."]}}